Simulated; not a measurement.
{"formula": "AlSiCN", "space_group": "P3m1", "property": "lattice thermal conductivity", "of": {"temperature_K": 300}, "method": {"name": "the phonons' Boltzmann equation with three-phonon, four-phonon and isotope scattering, and wave-like tunnelling between branches, on forces from r²SCAN", "program": "The DFT code, phono3py 4.13 and FourPhonon 1.3, with our own scripts for the force constants", "known_error": "In our test of r²SCAN near 300 K on 44 crystals that are bonded in three dimensions, it lay typically 13% above single crystals' measured values and 50% above polycrystals', and one in ten was off by a factor of 2."}, "notes": ["The crystal is taken as perfectly ordered, and any mixing of its elements on one kind of site, as in a solid solution, would usually lower the conductivity, and greatly if their masses differ widely.", "The conductivity is a mean over directions, for the perfect lattice as it is at 0 K, whether or not that survives to this temperature.", "The force constants were fitted to the forces in 150 randomly displaced supercells, with Born charges found by perturbation theory with r²SCAN.", "The strongest bonds set the cubic forces' share, which says little of a loosely held atom.", "The carriers' medians are weighted by the heat that each mode carries, and that of the free path needn't be the product of the other two. These medians follow whichever modes still carry the heat, so more scattering can raise them.", "Branches are counted from the lowest at each wavevector.", "The phonons' mesh has 3,971 wavevectors, and a listed mode's share of the heat is that of all its equivalent wavevectors together. The modes nearest Γ also stand for the longer waves that the mesh misses, so their shares, and those of the lowest frequencies, depend on the mesh.", "The grains' walls are taken to scatter every phonon. The values by axis within one grain have the bulk crystal's tunnelling.", "Wavevectors q are in the reciprocal axes of the conventional cell.", "The remaining notes are on the crystal's structure and ground state.", "The gap in r²SCAN is typically 20 to 30% too narrow, by our tests."], "values": {"conductivity_W_per_m_K": 300, "conductivity_by_axis_W_per_m_K": {"a": 340, "b": 340, "c": 230}, "isotopically_pure_conductivity_W_per_m_K": 310, "conductivity_in_100_nm_grains_W_per_m_K": 81, "conductivity_by_axis_within_one_100_nm_grain_W_per_m_K": {"a": 92, "b": 92, "c": 60}, "frequency_below_which_heat_is_carried_in_100_nm_grains_cm-1": {"50%": 281, "90%": 451}, "percent_of_heat_by_the_lowest_three_branches_in_100_nm_grains": 67, "lattice_thermal_diffusivity_mm2_per_s": 130, "isochoric_heat_capacity_MJ_per_m3_K": 2.27, "heat_carriers": {"median_free_path_nm": 460, "median_speed_km_per_s": 6.6, "median_lifetime_ps": 61, "percent_of_heat_capacity_that_carries_half_the_heat": 1.7}, "frequency_below_which_heat_is_carried_cm-1": {"50%": 158, "90%": 350}, "percent_of_heat_by_frequency_cm-1": {"0 to 50": 9, "50 to 100": 24, "100 to 150": 14, "150 to 200": 15, "200 to 250": 11, "250 to 300": 10, "300 to 350": 7, "350 to 400": 4, "400 to 450": 2, "over 450": 3}, "percent_of_heat_by_branch": {"1": 30, "2": 31, "3": 26, "4": 5, "5": 6, "6": 2, "7 to 12": 0}, "modes_that_carry_the_most_heat": [{"branch": 3, "at": "q = (1/19, 0, 0)", "equivalent_wavevectors": 6, "frequency_cm-1": 79, "speed_km_per_s": 12, "lifetime_ps": 400, "percent_of_heat": 5.4}, {"branch": 2, "at": "q = (1/19, 0, 0)", "equivalent_wavevectors": 6, "frequency_cm-1": 47, "speed_km_per_s": 7.1, "lifetime_ps": 860, "percent_of_heat": 4.2}, {"branch": 1, "at": "q = (1/19, 0, 0)", "equivalent_wavevectors": 6, "frequency_cm-1": 43, "speed_km_per_s": 6.6, "lifetime_ps": 600, "percent_of_heat": 2.5}, {"branch": 3, "at": "q = (1/19, 0, 1/11)", "equivalent_wavevectors": 6, "frequency_cm-1": 97, "speed_km_per_s": 11, "lifetime_ps": 210, "percent_of_heat": 2.0}, {"branch": 3, "at": "q = (0, 1/19, 1/11)", "equivalent_wavevectors": 6, "frequency_cm-1": 100, "speed_km_per_s": 11, "lifetime_ps": 200, "percent_of_heat": 2.0}, {"branch": 1, "at": "q = (0, 1/19, 1/11)", "equivalent_wavevectors": 6, "frequency_cm-1": 59, "speed_km_per_s": 6.6, "lifetime_ps": 480, "percent_of_heat": 1.7}, {"branch": 1, "at": "q = (1/19, 0, 1/11)", "equivalent_wavevectors": 6, "frequency_cm-1": 62, "speed_km_per_s": 6.9, "lifetime_ps": 420, "percent_of_heat": 1.6}, {"branch": 2, "at": "q = (0, 1/19, 1/11)", "equivalent_wavevectors": 6, "frequency_cm-1": 68, "speed_km_per_s": 7.8, "lifetime_ps": 280, "percent_of_heat": 1.4}], "heat_capacity_weighted_anharmonic_linewidth_percent_of_frequency": 0.18, "cubic_forces_at_classical_thermal_displacements_percent_of_harmonic": 11, "four_phonon_percent_of_heat_carrying_phonons_scattering": 2, "tunnelling_percent_of_conductivity": 0}, "structure": {"cell": {"a": 3.091, "c": 5.022}, "sites": [["Al", "1a", 0, 0, 0], ["Si", "1b", "1/3", "2/3", 0.4894], ["C", "1a", 0, 0, 0.6011], ["N", "1b", "1/3", "2/3", 0.1293]], "relaxed_in": "r²SCAN", "starting_structure": "a calculated one from the Materials Project"}, "ground_state": {"method": "r²SCAN", "program": "dft", "energy_above_hull_meV_per_atom": 38, "magnetic_order": "none"}, "notes_on_the_results": {"notes": ["The conductivity would be 2% higher without four-phonon scattering, and 6% lower in the relaxation-time approximation.", "Our own correction for the longest sound waves, which phono3py's mesh samples poorly, gives 11% of the conductivity.", "By the fitted force constants, the lowest optical mode at Γ is 258 cm⁻¹, moving the atoms mostly perpendicular to c, with 38% of its kinetic energy on Al, 36% on Si, 14% on C and 12% on N; and the lowest mode of the waves that double the cell, at A, is 160 cm⁻¹, moving the atoms mostly perpendicular to c, with 41% of its kinetic energy on Si, 28% on Al, 17% on N and 15% on C.", "A separate calculation of its harmonic spectrum, by frozen waves, found no imaginary mode at its own wavevectors."]}, "run_times": {"this_property": ["Drawing of randomly displaced supercells: 1 s on 4 vCPUs (AMD EPYC).", "r²SCAN single point, 154 runs: from 4 s (16 atoms, 18 k-points) to 12 s (32 atoms, 18 k-points) on 4 vCPUs (AMD EPYC), summing to 18 min.", "r²SCAN DFPT permittivity and Born charges with their ground state (4 atoms, 243 k-points, further k-points of its own for the field's response): 6 s on 4 vCPUs (AMD EPYC).", "phono3py and FourPhonon, phonon Boltzmann transport with three-phonon scattering and randomly sampled four-phonon processes, after a fit of force constants to given forces (4 atoms, 3,971 three-phonon q-points): 5.2 min on 16 vCPUs (Intel Xeon).", "Together these used 2.6 vCPU-hours."]}}